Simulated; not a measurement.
{"material": "C2/m Nb₆C₅(11-1) on I4₁md NbP(101)", "family": "joints between two conductors", "design": {"substrate": "NbP", "film": "Nb6C5", "fit": 1}, "method": "One abrupt interface between two stoichiometric slabs in vacuum, at 0 K, with the film strained to the substrate. Indices are on the axes of each space group's standard setting. Each crystal was relaxed beforehand in r²SCAN+rVV10 in VASP. The learned potential PET-MAD ranked its faces and endings, and with D3 chose the arrangement, and but for magnetic metals and some other magnets set the film's thinning and inner displacements and each slab's far face, which DFT holds as they are. r²SCAN+rVV10 in our DFT code (PAW, 480 eV, dipole correction) relaxed up to 6 Å on each side of the interface, and the same atoms of each slab alone, for up to three pairs of endings. The values are those of the pair with the highest work of separation less the cost of its two cuts, which is the potential's less what the bare slabs gain in DFT.", "check_against_measurements": {"summary": "The works were compared with published values for 30 pairs. The 6 pairs of solid elements, whose values rest on estimated surface energies, were 0.27 J/m² off (root mean square), but the 24 of a metal on a carbide, nitride or boride, mostly measured as liquid drops and then raised by 28% (the median by which the solid metals' calculated surface energies exceed their liquids' measured surface tensions), were 1.3 J/m² too high on average, and their differences hardly beat predicting none (1.15 against 1.26 J/m²). The work functions of 41 faces, nearly all of elements, were 0.31 eV off, and 0.11 eV too low on average. Works between other compounds, and the distance, are unchecked. About a fifth of the library was added after this comparison: most of its magnets, ordered alloys and semimetals, every crystal of over 24 atoms, and those with Pr, Nd or a noble gas.", "properties": {"work of separation": {"bar": "missed, with an error in a change of 1.18 J/m², against a bar of 0.45 and 1.44 for predicting no change", "least_change_taken_as_resolved": "1.45 J/m²"}, "contact potential": {"bar": "missed, with an error in a change of 0.41 eV, against a bar of 0.30 and 0.82 for predicting no change", "least_change_taken_as_resolved": "0.45 eV"}}}, "warnings": ["Nothing tests how far the two crystals would react in time, or whether this interface could be grown. Other faces, endings or oxygen contents can give very different values."], "substrate": {"formula": "NbP", "space_group": "I4_1md", "lattice_lengths_A": [3.334, 3.334, 11.399], "face": "(101)", "cells_in_the_ending": 1, "outer_planes_before_relaxing": "P, P at 0.8 Å, Nb at 1.3 Å, Nb at 2.1 Å", "on_the_relaxed_bare_face": "each element's outermost atom lies at a depth of 0.0 Å for P and 1.2 Å for Nb", "bare_work_function_eV": 5.49}, "film": {"formula": "Nb6C5", "space_group": "C2/m", "lattice_lengths_A": [5.478, 9.474, 5.469], "face": "(11-1)", "cells_in_the_ending": 1, "outer_planes_before_relaxing": "Nb₂, C₂ at 0.7 Å, Nb₂ at 1.3 Å, C₂ at 2.0 Å", "on_the_relaxed_bare_face": "each element's outermost atom lies at a depth of 0.0 Å for Nb and 0.4 Å for C", "note": "The lattice lengths are the unstrained crystal's, and the bare levels the strained film's.", "bare_work_function_eV": 3.67}, "fit": "3 cells of Nb₆C₅(11-1) on 5 of NbP(101), with [101] along [1-1-1], in 99.0 Å² and 179 atoms; the film is strained by +2.2% and −2.2% in the plane and +0.1% along its normal", "values": {"work_of_separation_J_per_m2": 3.34, "shortest_distance_across_A": 2.35, "contact_potential_eV": -1.82}, "standard_errors": {"work_of_separation_J_per_m2": 0.1, "contact_potential_eV": 0.89, "shortest_distance_across_A": 0.2}, "definitions": {"work_of_separation_J_per_m2": "The energy to part the interface into two relaxed slabs, with the film still strained.", "shortest_distance_across_A": "The shortest distance between an atom of the substrate and one of the film.", "contact_potential_eV": "The film's work function less the substrate's, on the bare faces that join.", "standard_errors": "Rough allowances for tied endings, a field in a slab, charge in r²SCAN's bands or a semimetal's gap on the k-mesh. They aren't statistical, and leave out the method's own error."}, "search": ["the learned potential PET-MAD, with D3's dispersion, relaxed 64 placings of 4 pairs of endings, and has a work of separation of 3.34 J/m² for this one", "NbP ends, before relaxing and in one cell of its face, in P, P at 0.8 Å, Nb at 1.3 Å, Nb at 2.1 Å", "Nb₆C₅ ends, before relaxing and in one cell of its face, in Nb₂, C₂ at 0.7 Å, Nb₂ at 1.3 Å, C₂ at 2.0 Å"], "other_endings": ["in the same DFT with NbP ending in P, Nb at 0.5 Å, Nb at 1.3 Å, P at 2.4 Å and Nb₆C₅ ending in C, Nb₂ at 0.7 Å, C₂ at 1.4 Å, Nb₂ at 2.0 Å, which ranks 0.01 J/m² behind: contact potential −0.04 eV and work of separation 3.17 J/m², with a bare work function of 4.51 eV for NbP, a bare work function of 4.47 eV for Nb₆C₅ and C–P nearest across (its joined cell's furthest atom, of Nb, moved 0.85 Å)", "in the same DFT with NbP ending in P, Nb at 0.5 Å, Nb at 1.3 Å, P at 2.4 Å, which ranks 0.03 J/m² behind: contact potential −0.83 eV and work of separation 3.14 J/m², with a bare work function of 4.51 eV for NbP and Nb–P nearest across (its joined cell's furthest atom, of P, moved 0.32 Å)", "another pair of endings ties with the first, in this ranking or in the potential's alone, so its values could have come first"], "bonding": "shortest distance across 2.35 Å (Nb–P, the film's atom first); contacts within 1.17 times their covalent radii and 0.7 Å of both atoms' shortest: Nb–P 17.2 per nm² at 2.35–3.12 Å, Nb–Nb 1.0 per nm² at 2.96 Å", "structure": {"cell_A": [[1.667, 5.938, 0.0], [-15.004, 5.938, 0.0], [0.0, 0.0, 38.4]], "symbols": "Nb Nb P P Nb Nb P P Nb Nb P P Nb Nb P P Nb Nb P P Nb Nb P P Nb Nb P P Nb Nb P P Nb Nb P P Nb Nb P P Nb Nb P P Nb Nb P P Nb Nb P P Nb Nb P P Nb Nb P P Nb Nb P P Nb Nb P P Nb Nb P P Nb Nb P P Nb Nb P P C Nb Nb C C Nb Nb C C Nb Nb C Nb Nb C C Nb Nb C C Nb Nb C Nb Nb C C Nb Nb C C Nb Nb C Nb Nb C C Nb Nb C C Nb Nb C Nb Nb C C Nb Nb C C Nb Nb C Nb Nb C C Nb Nb C C Nb Nb C Nb Nb C C Nb Nb C C Nb Nb C Nb Nb C C Nb Nb C C Nb Nb C Nb Nb C C Nb Nb C C Nb Nb", "substrate_atoms": 80, "positions_from_the_learned_potential_A": [[-13.34, 5.78, 7.07], [-11.67, 8.21, 7.76], [-10.0, 10.12, 8.02], [-10.0, 6.98, 9.11], [-11.67, 10.56, 10.02], [-11.67, 7.39, 10.91], [-10.0, 9.23, 11.39], [-10.0, 5.97, 12.2], [-11.67, 9.61, 13.27], [-11.67, 6.4, 14.07], [-9.99, 8.24, 14.63], [-11.66, 10.94, 15.37], [-11.68, 8.59, 16.46], [-11.7, 5.51, 17.22], [-9.95, 7.35, 18.07], [-11.73, 9.98, 18.33], [-10.0, 5.78, 7.07], [-8.33, 8.21, 7.76], [-8.33, 4.18, 8.02], [-6.67, 6.98, 9.11], [-10.0, 4.62, 10.02], [-8.33, 7.39, 10.91], [-6.67, 9.23, 11.39], [-6.67, 5.97, 12.2], [-8.34, 9.61, 13.27], [-8.34, 6.43, 14.06], [-6.68, 8.26, 14.65], [-9.99, 5.05, 15.41], [-8.35, 8.72, 16.55], [-8.31, 5.59, 17.24], [-6.6, 7.46, 17.8], [-10.16, 4.26, 18.67], [-6.67, 5.78, 7.07], [-5.0, 8.21, 7.76], [-5.0, 4.18, 8.02], [-3.33, 6.98, 9.11], [-6.67, 4.62, 10.02], [-5.0, 7.39, 10.91], [-5.0, 3.29, 11.39], [-3.33, 5.97, 12.2], [-6.67, 3.67, 13.27], [-5.0, 6.42, 14.05], [-5.01, 2.3, 14.59], [-6.68, 5.08, 15.36], [-6.63, 2.84, 16.48], [-4.99, 5.64, 17.12], [-3.35, 7.38, 17.95], [-6.52, 4.29, 18.52], [-0.0, 5.78, 7.07], [0.0, 2.27, 7.76], [-13.34, 10.12, 8.02], [-13.34, 6.98, 9.11], [0.0, 4.62, 10.02], [0.0, 1.45, 10.91], [-13.34, 9.23, 11.39], [-13.34, 5.97, 12.2], [-0.0, 3.67, 13.27], [-0.0, 0.46, 14.06], [-13.36, 8.23, 14.62], [-0.03, 5.04, 15.35], [-0.01, 2.8, 16.54], [-13.39, 11.46, 17.12], [-13.44, 7.24, 17.83], [0.14, 4.28, 18.72], [-3.33, 5.78, 7.07], [-3.33, 2.27, 7.76], [-1.67, 4.18, 8.02], [-1.67, 1.04, 9.11], [-3.33, 4.62, 10.02], [-3.33, 1.45, 10.91], [-1.67, 3.29, 11.39], [0.0, 5.97, 12.2], [-3.33, 3.67, 13.27], [-1.66, 6.42, 14.05], [-1.64, 2.3, 14.61], [-3.31, 5.05, 15.36], [-3.34, 2.7, 16.41], [-1.63, 5.56, 17.21], [-1.68, 1.49, 17.94], [-3.44, 4.16, 18.25], [-6.0, 3.02, 31.33], [-6.82, 4.8, 30.61], [-5.98, 7.89, 30.57], [-8.56, 3.77, 30.09], [-7.76, 6.72, 30.17], [-8.78, 8.63, 29.67], [-9.43, 5.62, 29.29], [-4.96, 7.55, 28.77], [-5.82, 4.57, 28.75], [-6.73, 6.41, 28.06], [-7.54, 3.5, 28.0], [-8.62, 5.39, 27.39], [-4.13, 7.27, 26.71], [-4.93, 4.36, 26.66], [-5.84, 6.19, 26.03], [-6.7, 3.23, 26.02], [-7.73, 5.14, 25.47], [-6.78, 8.06, 25.24], [-9.49, 4.03, 24.7], [-8.69, 7.01, 24.7], [-5.72, 2.91, 24.06], [-4.84, 5.91, 24.01], [-5.91, 7.79, 23.32], [-8.67, 3.74, 22.67], [-7.82, 6.78, 22.66], [-8.7, 8.63, 21.95], [-9.57, 5.66, 21.96], [-5.07, 7.52, 21.44], [-5.76, 4.47, 21.07], [-6.74, 6.39, 20.72], [-7.65, 3.35, 20.63], [-8.42, 5.23, 20.16], [-7.68, 8.17, 19.98], [-9.89, 8.96, 31.33], [-10.71, 10.74, 30.61], [-11.54, 7.89, 30.57], [-12.45, 9.71, 30.09], [-13.31, 6.72, 30.17], [0.67, 2.69, 29.67], [-13.32, 11.56, 29.29], [-10.52, 7.55, 28.77], [-11.38, 4.57, 28.75], [-12.29, 6.41, 28.06], [-11.43, 9.43, 28.0], [-12.51, 11.33, 27.39], [-9.69, 7.27, 26.71], [-10.48, 4.36, 26.66], [-11.4, 6.19, 26.03], [-10.59, 9.17, 26.02], [-11.62, 11.07, 25.47], [-12.34, 8.06, 25.24], [-13.37, 9.98, 24.71], [-14.23, 7.02, 24.7], [-9.6, 8.86, 24.06], [-10.4, 5.93, 24.0], [-11.44, 7.83, 23.31], [-12.5, 9.75, 22.69], [-13.32, 6.84, 22.66], [-14.2, 8.66, 21.97], [1.59, 5.68, 21.97], [-10.6, 7.61, 21.38], [-11.28, 4.59, 21.11], [-12.29, 6.52, 20.65], [-11.45, 9.51, 20.65], [-12.35, 11.47, 20.07], [-13.19, 8.46, 20.02], [-0.45, 3.02, 31.33], [-1.26, 4.8, 30.61], [-2.09, 1.96, 30.57], [-3.0, 3.77, 30.09], [-2.2, 6.72, 30.17], [-4.89, 2.69, 29.67], [-3.87, 5.62, 29.29], [-1.07, 1.61, 28.77], [-0.26, 4.57, 28.75], [-1.18, 6.41, 28.06], [-1.98, 3.5, 28.0], [-3.06, 5.39, 27.39], [-0.24, 1.34, 26.71], [0.63, 4.36, 26.66], [-0.28, 6.19, 26.03], [-1.14, 3.23, 26.02], [-2.18, 5.14, 25.47], [-2.89, 2.13, 25.24], [-3.94, 4.02, 24.7], [-3.14, 7.01, 24.7], [-0.14, 2.92, 24.07], [0.73, 5.94, 24.03], [-2.0, 1.88, 23.34], [-3.12, 3.74, 22.66], [-2.25, 6.8, 22.68], [-4.79, 2.64, 21.87], [-4.02, 5.61, 21.94], [-1.13, 1.65, 21.47], [-0.17, 4.55, 21.21], [-1.12, 6.42, 20.75], [-1.99, 3.51, 20.73], [-2.83, 5.37, 20.18], [-3.54, 2.26, 19.91]], "relaxed_positions_A": [[-13.34, 5.78, 7.07], [-11.67, 8.21, 7.76], [-10.0, 10.12, 8.02], [-10.0, 6.98, 9.11], [-11.67, 10.56, 10.02], [-11.67, 7.39, 10.91], [-10.0, 9.23, 11.39], [-10.0, 5.97, 12.2], [-11.67, 9.61, 13.27], [-11.67, 6.4, 14.08], [-9.99, 8.24, 14.62], [-11.66, 10.93, 15.37], [-11.66, 8.58, 16.48], [-11.7, 5.51, 17.24], [-9.91, 7.32, 18.04], [-11.77, 10.0, 18.31], [-10.0, 5.78, 7.07], [-8.33, 8.21, 7.76], [-8.33, 4.18, 8.02], [-6.67, 6.98, 9.11], [-10.0, 4.62, 10.02], [-8.33, 7.39, 10.91], [-6.67, 9.23, 11.39], [-6.67, 5.97, 12.2], [-8.34, 9.61, 13.27], [-8.34, 6.42, 14.08], [-6.68, 8.25, 14.63], [-10.0, 5.04, 15.42], [-8.34, 8.71, 16.55], [-8.31, 5.54, 17.28], [-6.64, 7.42, 17.8], [-10.17, 4.25, 18.74], [-6.67, 5.78, 7.07], [-5.0, 8.21, 7.76], [-5.0, 4.18, 8.02], [-3.33, 6.98, 9.11], [-6.67, 4.62, 10.02], [-5.0, 7.39, 10.91], [-5.0, 3.29, 11.39], [-3.33, 5.97, 12.2], [-6.67, 3.67, 13.27], [-5.0, 6.43, 14.06], [-5.02, 2.31, 14.6], [-6.67, 5.07, 15.38], [-6.66, 2.82, 16.48], [-5.0, 5.63, 17.16], [-3.35, 7.37, 17.95], [-6.5, 4.22, 18.56], [-0.0, 5.78, 7.07], [0.0, 2.27, 7.76], [-13.34, 10.12, 8.02], [-13.34, 6.98, 9.11], [0.0, 4.62, 10.02], [0.0, 1.45, 10.91], [-13.34, 9.23, 11.39], [-13.34, 5.97, 12.2], [0.0, 3.67, 13.27], [-0.0, 0.46, 14.08], [-13.36, 8.23, 14.62], [-0.04, 5.03, 15.38], [-0.02, 2.78, 16.58], [-13.4, 11.48, 17.15], [-13.43, 7.24, 17.85], [0.16, 4.28, 18.75], [-3.33, 5.78, 7.07], [-3.33, 2.27, 7.76], [-1.67, 4.18, 8.02], [-1.67, 1.04, 9.11], [-3.33, 4.62, 10.02], [-3.33, 1.45, 10.91], [-1.67, 3.29, 11.39], [0.0, 5.97, 12.2], [-3.33, 3.67, 13.27], [-1.67, 6.42, 14.06], [-1.65, 2.3, 14.62], [-3.32, 5.04, 15.37], [-3.34, 2.72, 16.45], [-1.64, 5.57, 17.25], [-1.71, 1.48, 17.93], [-3.46, 4.17, 18.31], [-5.96, 2.98, 31.4], [-6.77, 4.76, 30.67], [-5.93, 7.85, 30.63], [-8.51, 3.73, 30.16], [-7.71, 6.68, 30.23], [-8.73, 8.59, 29.74], [-9.38, 5.58, 29.35], [-4.91, 7.51, 28.83], [-5.77, 4.53, 28.82], [-6.68, 6.37, 28.12], [-7.49, 3.46, 28.06], [-8.57, 5.35, 27.46], [-4.08, 7.23, 26.78], [-4.88, 4.32, 26.73], [-5.79, 6.15, 26.09], [-6.65, 3.19, 26.08], [-7.68, 5.1, 25.54], [-6.73, 8.02, 25.3], [-9.42, 3.99, 24.77], [-8.63, 6.97, 24.76], [-5.65, 2.86, 24.14], [-4.77, 5.86, 24.09], [-5.85, 7.75, 23.38], [-8.62, 3.7, 22.73], [-7.76, 6.74, 22.71], [-8.64, 8.58, 22.03], [-9.51, 5.62, 22.04], [-5.02, 7.46, 21.49], [-5.7, 4.43, 21.14], [-6.71, 6.36, 20.76], [-7.61, 3.33, 20.73], [-8.38, 5.19, 20.22], [-7.64, 8.16, 20.02], [-9.85, 8.92, 31.4], [-10.66, 10.7, 30.67], [-11.49, 7.85, 30.63], [-12.4, 9.67, 30.16], [-13.26, 6.68, 30.23], [0.72, 2.65, 29.74], [-13.27, 11.52, 29.35], [-10.47, 7.51, 28.83], [-11.33, 4.53, 28.82], [-12.24, 6.37, 28.12], [-11.38, 9.39, 28.06], [-12.46, 11.29, 27.46], [-9.64, 7.23, 26.78], [-10.43, 4.32, 26.73], [-11.35, 6.15, 26.09], [-10.54, 9.13, 26.08], [-11.57, 11.03, 25.54], [-12.29, 8.02, 25.3], [-13.31, 9.93, 24.78], [-14.17, 6.98, 24.77], [-9.52, 8.8, 24.15], [-10.33, 5.88, 24.09], [-11.38, 7.79, 23.4], [-12.48, 9.7, 22.75], [-13.28, 6.79, 22.72], [-14.16, 8.6, 22.04], [1.65, 5.64, 22.05], [-10.55, 7.56, 21.48], [-11.22, 4.54, 21.2], [-12.24, 6.49, 20.73], [-11.43, 9.45, 20.83], [-12.28, 11.38, 20.16], [-13.12, 8.41, 20.07], [-0.4, 2.98, 31.4], [-1.22, 4.76, 30.67], [-2.04, 1.92, 30.63], [-2.95, 3.73, 30.16], [-2.15, 6.68, 30.23], [-4.84, 2.65, 29.74], [-3.82, 5.58, 29.35], [-1.02, 1.57, 28.83], [-0.21, 4.53, 28.82], [-1.13, 6.37, 28.12], [-1.93, 3.46, 28.06], [-3.01, 5.35, 27.46], [-0.19, 1.3, 26.78], [0.68, 4.32, 26.73], [-0.23, 6.15, 26.09], [-1.1, 3.19, 26.08], [-2.13, 5.1, 25.54], [-2.84, 2.09, 25.3], [-3.88, 3.98, 24.77], [-3.08, 6.97, 24.76], [-0.07, 2.88, 24.15], [0.8, 5.88, 24.11], [-1.95, 1.83, 23.41], [-3.09, 3.69, 22.72], [-2.2, 6.75, 22.71], [-4.74, 2.6, 21.94], [-3.97, 5.57, 22.01], [-1.07, 1.58, 21.54], [-0.11, 4.52, 21.29], [-1.06, 6.39, 20.79], [-1.94, 3.44, 20.81], [-2.75, 5.28, 20.25], [-3.49, 2.21, 19.94]], "largest_force_eV_per_A": 0.065}, "run_times": ["structure search with the learned potential PET-MAD and D3 (179 atoms): 429 s on 16 vCPUs (AMD EPYC).", "r²SCAN+rVV10 relaxation of a slab in our DFT code, 7 runs (80 to 179 atoms): 108 to 1,225 s each on 16 vCPUs (AMD EPYC).", "r²SCAN+rVV10 single point of a slab in our DFT code, 7 runs (80 to 179 atoms): 60 to 350 s each on 16 vCPUs (AMD EPYC)."]}